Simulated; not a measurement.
{"formula": "TaMnGaC", "space_group": "P6_3mc", "property": "relaxed structure and formation energy", "method": {"name": "r²SCAN", "program": "dft", "known_error": "On magnetic metals in our tests, it missed measured formation enthalpies by 0.08 eV per atom and volumes by 2% on average. Its competing phases and elements may have used any of our builds. Put on one zero, their energies agreed within 0.13 meV per atom in nine of ten, but about one magnetic run in fifty ended in another state."}, "notes": ["A learned potential took the relaxation's first steps, and DFT finished it. No distortion of lower symmetry was looked for, except any that an order of spins or orbitals brings, so the crystal may be unstable against one.", "The values with spin–orbit coupling rest on a further run, with no atom moved and the spins started along c. All the others leave it out.", "The hull is built from a list of measured and predicted phases of these elements, in the same method. Most of those were relaxed by a learned potential and then loosely by DFT, which in a few left the potential's cell as it was.", "In our tests the cohesive energies of 22 transition metals missed by 0.4 eV per atom on average, and a compound carries its elements' errors in proportion.", "The states at the Fermi level are averaged over about 0.1 eV.", "Our list of phases has no other structure of this formula, so none was compared.", "r²SCAN can give a metal moments that are too large, or that the real one lacks, and can choose the wrong order."], "values": {"formation_energy_eV_per_atom": -0.321, "energy_above_hull_meV_per_atom": 141, "cohesive_energy_eV_per_atom": 5.73, "band_gap_eV": 0.0, "states_at_fermi_level_per_eV_per_atom": 0.21, "unenhanced_sommerfeld_coefficient_mJ_per_K2_per_mol_of_atoms": 0.5, "density_g_per_cm3": 9.96, "volume_Å3_per_atom": 13.24, "magnetic_order": "antiferromagnetic", "kind_of_order_is_decided_in_this_method": true, "net_moment_μB_per_formula_unit": 0.0, "formation_energy_with_spin_orbit_eV_per_atom": -0.32, "band_gap_with_spin_orbit_eV": 0.0, "states_at_fermi_level_with_spin_orbit_per_eV_per_atom": 0.21, "dimensions_of_bonding": 3, "is_polar": true, "nearest_neighbours_Å": {"Mn–C": 2.09, "Ta–C": 2.14, "Mn–Ga": 2.65}, "neighbours": {"Ta": "3 C at 2.14 Å, 3 Ga at 2.82 Å, 3 Mn at 2.87 Å and 6 Ta at 3.09 Å", "Mn": "3 C at 2.09 Å, 3 Ga at 2.65 Å and 3 Ta at 2.87 Å", "Ga": "3 Mn at 2.65 Å, 3 Ta at 2.82 Å and 6 Ga at 3.09 Å", "C": "3 Mn at 2.09 Å and 3 Ta at 2.14 Å [CMn₃Ta₃ octahedron, angles 86 to 96°]"}, "shortest_distances_of_other_pairs_Å": {"Mn–Mn": 3.09}, "lowest_mixture_of_other_formulas": [{"formula": "TaC", "space_group": "Fm-3m", "share_of_atoms": 0.5, "formation_energy_eV_per_atom": -0.688, "structure_is_from": "the Materials Project"}, {"formula": "MnGa", "space_group": "P4/mmm", "share_of_atoms": 0.5, "formation_energy_eV_per_atom": -0.236, "structure_is_from": "the Materials Project"}], "energy_above_that_mixture_meV_per_atom": 141}, "structure": {"cell": {"a": 3.093, "c": 12.781}, "sites": [["Ta", "2b", "1/3", "2/3", 0], ["Mn", "2b", "1/3", "2/3", 0.324], ["Ga", "2b", "1/3", "2/3", 0.6703], ["C", "2a", 0, 0, 0.4084]], "relaxed_in": "r²SCAN", "before_relaxation": {"source": "a calculated one from the Open Quantum Materials Database", "space_group": "P6_3mc", "cell": {"a": 3.043, "c": 12.796}, "sites": [["Ta", "2b", "1/3", "2/3", 0], ["Mn", "2b", "1/3", "2/3", 0.33], ["Ga", "2b", "1/3", "2/3", 0.6744], ["C", "2a", 0, 0, 0.3972]]}}, "notes_on_the_results": {"notes": ["Through its 3 C, Ta shares edges with 3 Mn, and corners with 6 Ta (Ta–C–Ta 93°) and 3 Mn. Through its 3 C, Mn shares edges with 3 Ta, and corners with 3 Ta and 6 Mn (Mn–C–Mn 96°). That count leaves out Ga.", "The formation energy is relative to bcc Ta, antiferromagnetic δ-Mn (lower in r²SCAN than its usual form), α-Ga and graphite.", "Its electrons could fill whole bands, but these overlap the next by at least 1.00 eV."]}, "run_times": {"relaxation_and_ground_state": ["The learned potential PET-OMat, first guess at the structure, which DFT may not use (8 atoms): 7 s on 4 vCPUs (Intel Xeon).", "r²SCAN single point, 6 runs (8 atoms): from 8 s (432 k-points, light settings) to 33 s (1,024 k-points, spin-polarised) on 4 vCPUs (Intel Xeon), summing to 1.7 min.", "r²SCAN single point, 7 runs (spin-polarised): from 8 s (16 atoms, 216 k-points, light settings) to 45 s (32 atoms, 108 k-points, light settings) on 16 vCPUs, summing to 2.5 min.", "r²SCAN relaxation, 3 runs (spin-polarised): from 9 s (8 atoms, 432 k-points, 9 steps) to 28 s (16 atoms, 180 k-points, 7 steps) on 16 vCPUs, summing to 64 s.", "r²SCAN relaxation (8 atoms, 432 k-points, 7 steps): 19 s on 4 vCPUs (Intel Xeon).", "r²SCAN single point with band energies (8 atoms, 1,024 k-points, bands at 282 k-points, spin-polarised): 39 s on 16 vCPUs (Intel Xeon).", "r²SCAN single point with density of states (8 atoms, 300 k-points, 2,400-point k-mesh for the density of states, spin-polarised): 6 s on 16 vCPUs (AMD EPYC).", "r²SCAN+SOC single point with density of states (8 atoms, 300 k-points, 2,400-point k-mesh for the density of states): 49 s on 16 vCPUs (Intel Xeon).", "Together these used 90 vCPU-minutes."]}}